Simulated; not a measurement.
{"formula": "Ta4NiP", "space_group": "P4/mcc", "property": "electric field gradients and quadrupole couplings", "method": {"name": "r²SCAN", "program": "our DFT code", "known_error": "In our tests on 74 crystals, 83 quadrupole couplings of various elements lay typically 10% from the measured ones, and within 25% four times in five, though small ones can be far off."}, "notes": ["The gradients are for atoms at rest. Vzz is the tensor's principal value of largest size. A coupling is the size of eQVzz/h, for the isotope's tabulated quadrupole moment Q (Stone, IAEA, INDC(NDS)-0833, 2021).", "Spin–orbit coupling is left out, which can move the gradients at and beside Ta. In our tests it moved some heavy elements' by next to nothing, and Bi's in Bi₂Se₃ by over half.", "The gradient at Ni is less sure than the known error says. In our repeats of gradients over 0.3 × 10²¹ V/m² that passed our other checks, our DFT code's and VASP's sizes differed by over a quarter at 17 of 48 sites of Ni and 12 of 44 of Ir, against 4% of all others.", "The remaining notes are on the crystal's structure and ground state.", "A real form can lie above another if it is made at high pressure or temperature. DFT can also misrank two forms, as r²SCAN puts rutile above anatase, and hcp Co above bcc."], "caution": "Some of these results are doubtful; see the notes after them.", "structure": {"cell": {"a": 6.13, "c": 4.923}, "sites": [["Ta", "8m", 0.1612, 0.3365, 0], ["Ni", "2a", 0, 0, 0.25], ["P", "2c", 0.5, 0.5, 0.25]], "relaxed_in": "r²SCAN", "starting_structure": "a calculated one from the Materials Project"}, "values": {"sites": {"Ta": {"Vzz_1e21_V_per_m2": 12.1, "asymmetry": 0.37, "isotope": "181Ta", "quadrupole_coupling_size_MHz": 931, "highest_NQR_line_MHz": 197}, "Ni": {"Vzz_1e21_V_per_m2": 4.19, "asymmetry": 0.0, "Vzz_axis": "along c (towards a neighbouring Ni)", "isotope": "61Ni", "quadrupole_coupling_size_MHz": 16.4, "highest_NQR_line_MHz": 8.2}, "P": {"Vzz_1e21_V_per_m2": 7.15, "asymmetry": 0.0}}}, "ground_state": {"method": "r²SCAN", "program": "our DFT code", "energy_above_hull_meV_per_atom": 129, "magnetic_order": "none"}, "notes_on_the_results": {"notes": ["By Löwdin's projections, Ni's d orbitals hold 8.67 electrons, and dxy + dx²−y² − (dxz + dyz)/2 − dz² is +0.06, with z along the axis of Vzz. These counts move charge from anions to cations, so they compare only between sites with like neighbours, and to about 0.03 electron. A positive imbalance makes Vzz more positive, but uneven p orbitals, which aren't counted, often outweigh it.", "At Ta and P, a coarser mesh of k-points may change the gradient by up to a quarter, or by 0.04 × 10²¹ V/m² where it is small.", "The remaining notes are on the crystal's structure and ground state.", "The crystal lies 129 meV per atom above another structure of this formula, one from our own calculations in space group P4/nbm."]}, "run_times": {"this_property": ["Our DFT code, r²SCAN single point with electric field gradients (12 atoms, 1,008 k-points): 11 s on 16 vCPUs (AMD EPYC).", "Our DFT code, r²SCAN single point with electric field gradients (12 atoms, 448 k-points): 11 s on 4 vCPUs (AMD EPYC).", "Our DFT code, r²SCAN single point (12 atoms, 448 k-points): 16 s on 4 vCPUs (AMD EPYC).", "Together these used 4.7 vCPU-minutes."]}}